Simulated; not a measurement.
{"material": "amorphous Si₀.₇Nd₀.₃O₁.₈₅ on GaN", "family": "amorphous insulators on GaN and silicon carbide", "design": {"channel": "GaN", "host": "Si", "guest": "Nd", "share": 0.3, "nitrogen": 0}, "what": "one periodic stack of amorphous Si₀.₇Nd₀.₃O₁.₈₅ and GaN(0001), with two interfaces", "formula": "Ga120Nd12H18N120O83Si28", "method": "Quenched from the melt with the learned potential PET-MAD, and partly relaxed in r²SCAN (our DFT code) with the channel's inner planes held. The barriers use this stack's line-up, HSE06 edges for the channel, and dielectric-dependent PBE0 edges for the vibrating glass. The channel is two mirrored halves, whose backs are capped with hydrogen and face each other across a gap.", "check_against_measurements": {"summary": "Barriers for holes were compared with 18 photoemission values from three groups, mostly of simple oxides on GaN. A change of insulator within one group's values was 0.63 eV off, against 1.03 eV for predicting no change, but among the metal oxides alone it was hardly better than predicting no change. Barriers for electrons failed the same check (1.6 eV off, no better than no change), and oxynitrides, the interface's own dipole and the other properties are unchecked.", "properties": {"barrier for holes": {"bar": "missed, with an error in a change of 0.63 eV, where 0.5 was allowed and predicting no change gives 1.03", "least_change_taken_as_resolved": "0.65 eV"}}, "failed": {"barrier for electrons": "an error in a change of 1.63 eV, against a bar of 0.50 and 1.60 for predicting no change"}}, "known_limit": "Against 12 measured cases on GaN and SiC, ten of this method's conduction edges were within about 0.8 eV, as often high as low. MgO's was about 3 eV too low, and that of an oxide of Al and Ti 1.5 eV too high. So a change in the barrier for electrons between insulators was no better than predicting none. Where our DFT code holds a lanthanide's 4f shell in the core, it uses pslibrary's PAW files with an added f projector. That projector was set by agreement with VASP, so a repeat in VASP isn't wholly independent.", "caveats": ["The learned potential treated Nd as La. DFT has Nd with its 4f shell in the core, so the edges leave out any 4f levels.", "By our own rule, a cell is partly crystallised if its cations' strongest Bragg peak is over half a perfect crystal's. Glassy ones have 0.15 to 0.4 of it, and some lie between.", "The hybrid's gaps of these glasses can miss those of real films by about 2 eV either way. Silica's is 9.9 eV against a measured 8.9 (Afanas'ev and Stesmans, 2000), and MgO's barriers on GaN are 2.3 eV for holes and 0.1 for electrons, against a measured 1.2 and 2.8 (Supardan and colleagues, 2019)."], "against_photoemission": "This very pair wasn't compared. In the check's SiO₂ on GaN, the barrier for holes is within 0.1 eV of the median of 2 series of measurements (whose values span 1.2 eV). This design may miss by another amount.", "quench_ps": 13.8, "partly_crystallised": false, "strongest_bragg_peak_of_the_cations": 0.17, "barriers_ev": {"electrons": 2.109, "holes": 2.53}, "r2scan_gap_at_one_k_point_ev": 2.251, "largest_force_left_ev_angstrom": 0.131, "structure_from_learned_potential": {"lattice_angstrom": [[9.567, 5.524, 0.0], [-9.567, 5.524, 0.0], [0.0, 0.0, 47.312]], "sites_fractional": [["Ga", 0.9951, 0.4975, 0.5874], ["Ga", 0.1638, 0.8318, 0.5906], ["Ga", 0.9968, 0.0022, 0.5941], ["Ga", 0.1622, 0.3345, 0.5956], ["Ga", 0.329, 0.6646, 0.5934], ["Ga", 0.3315, 0.1672, 0.5923], ["Ga", 0.4955, 0.4995, 0.5962], ["Ga", 0.6697, 0.8413, 0.5935], ["Ga", 0.4972, 0.0005, 0.5936], ["Ga", 0.6625, 0.3309, 0.5933], ["Ga", 0.8326, 0.6707, 0.5959], ["Ga", 0.8313, 0.1687, 0.5873], ["N", 0.1658, 0.6668, 0.5773], ["N", 0.3302, 0.9997, 0.579], ["N", 0.1645, 0.1677, 0.5806], ["N", 0.3309, 0.499, 0.5806], ["N", 0.498, 0.8334, 0.581], ["N", 0.4983, 0.3363, 0.5801], ["N", 0.6625, 0.6683, 0.5815], ["N", 0.8332, 0.9998, 0.5777], ["N", 0.6613, 0.166, 0.578], ["N", 0.8261, 0.5011, 0.5798], ["N", 0.9975, 0.8361, 0.58], ["N", 0.0019, 0.3338, 0.5773], ["Ga", 0.1678, 0.6674, 0.537], ["Ga", 0.3332, 0.0003, 0.538], ["Ga", 0.166, 0.1668, 0.5389], ["Ga", 0.3332, 0.4995, 0.5391], ["Ga", 0.4999, 0.8333, 0.5388], ["Ga", 0.4999, 0.3345, 0.5386], ["Ga", 0.6657, 0.6664, 0.5395], ["Ga", 0.8335, 0.9986, 0.5373], ["Ga", 0.6649, 0.1666, 0.5374], ["Ga", 0.8309, 0.5005, 0.5382], ["Ga", 0.9989, 0.8336, 0.5386], ["Ga", 0.0019, 0.3334, 0.5368], ["N", 0.0, 0.5, 0.5246], ["N", 0.1667, 0.8333, 0.5246], ["N", 0.0, 0.0, 0.5246], ["N", 0.1667, 0.3333, 0.5246], ["N", 0.3333, 0.6667, 0.5246], ["N", 0.3333, 0.1667, 0.5246], ["N", 0.5, 0.5, 0.5246], ["N", 0.6667, 0.8333, 0.5246], ["N", 0.5, 0.0, 0.5246], ["N", 0.6667, 0.3333, 0.5246], ["N", 0.8333, 0.6667, 0.5246], ["N", 0.8333, 0.1667, 0.5246], ["Ga", 0.0, 0.5, 0.4832], ["Ga", 0.1667, 0.8333, 0.4832], ["Ga", 0.0, 0.0, 0.4832], ["Ga", 0.1667, 0.3333, 0.4832], ["Ga", 0.3333, 0.6667, 0.4832], ["Ga", 0.3333, 0.1667, 0.4832], ["Ga", 0.5, 0.5, 0.4832], ["Ga", 0.6667, 0.8333, 0.4832], ["Ga", 0.5, 0.0, 0.4832], ["Ga", 0.6667, 0.3333, 0.4832], ["Ga", 0.8333, 0.6667, 0.4832], ["Ga", 0.8333, 0.1667, 0.4832], ["N", 0.1667, 0.6667, 0.4697], ["N", 0.3333, 1.0, 0.4697], ["N", 0.1667, 0.1667, 0.4697], ["N", 0.3333, 0.5, 0.4697], ["N", 0.5, 0.8333, 0.4697], ["N", 0.5, 0.3333, 0.4697], ["N", 0.6667, 0.6667, 0.4697], ["N", 0.8333, 1.0, 0.4697], ["N", 0.6667, 0.1667, 0.4697], ["N", 0.8333, 0.5, 0.4697], ["N", 0.0, 0.8333, 0.4697], ["N", 1.0, 0.3333, 0.4697], ["Ga", 0.1667, 0.6667, 0.4283], ["Ga", 0.3333, 1.0, 0.4283], ["Ga", 0.1667, 0.1667, 0.4283], ["Ga", 0.3333, 0.5, 0.4283], ["Ga", 0.5, 0.8333, 0.4283], ["Ga", 0.5, 0.3333, 0.4283], ["Ga", 0.6667, 0.6667, 0.4283], ["Ga", 0.8333, 1.0, 0.4283], ["Ga", 0.6667, 0.1667, 0.4283], ["Ga", 0.8333, 0.5, 0.4283], ["Ga", 0.0, 0.8333, 0.4283], ["Ga", 1.0, 0.3333, 0.4283], ["N", 0.0, 0.5, 0.4148], ["N", 0.1667, 0.8333, 0.4148], ["N", 0.0, 0.0, 0.4148], ["N", 0.1667, 0.3333, 0.4148], ["N", 0.3333, 0.6667, 0.4148], ["N", 0.3333, 0.1667, 0.4148], ["N", 0.5, 0.5, 0.4148], ["N", 0.6667, 0.8333, 0.4148], ["N", 0.5, 0.0, 0.4148], ["N", 0.6667, 0.3333, 0.4148], ["N", 0.8333, 0.6667, 0.4148], ["N", 0.8333, 0.1667, 0.4148], ["Ga", 0.0, 0.5, 0.3735], ["Ga", 0.1667, 0.8333, 0.3735], ["Ga", 0.0, 0.0, 0.3735], ["Ga", 0.1667, 0.3333, 0.3735], ["Ga", 0.3333, 0.6667, 0.3735], ["Ga", 0.3333, 0.1667, 0.3735], ["Ga", 0.5, 0.5, 0.3735], ["Ga", 0.6667, 0.8333, 0.3735], ["Ga", 0.5, 0.0, 0.3735], ["Ga", 0.6667, 0.3333, 0.3735], ["Ga", 0.8333, 0.6667, 0.3735], ["Ga", 0.8333, 0.1667, 0.3735], ["N", 0.1667, 0.6667, 0.3599], ["N", 0.3333, 1.0, 0.3599], ["N", 0.1667, 0.1667, 0.3599], ["N", 0.3333, 0.5, 0.3599], ["N", 0.5, 0.8333, 0.3599], ["N", 0.5, 0.3333, 0.3599], ["N", 0.6667, 0.6667, 0.3599], ["N", 0.8333, 1.0, 0.3599], ["N", 0.6667, 0.1667, 0.3599], ["N", 0.8333, 0.5, 0.3599], ["N", 0.0, 0.8333, 0.3599], ["N", 1.0, 0.3333, 0.3599], ["H", 0.3333, 1.0, 0.3384], ["H", 0.1667, 0.1667, 0.3384], ["H", 0.3333, 0.5, 0.3384], ["H", 0.5, 0.8333, 0.3384], ["H", 0.6667, 0.6667, 0.3384], ["H", 0.6667, 0.1667, 0.3384], ["H", 0.8333, 0.5, 0.3384], ["H", 0.0, 0.8333, 0.3384], ["H", 1.0, 0.3333, 0.3384], ["Ga", 0.0052, 0.5061, 0.9989], ["Ga", 0.1758, 0.8412, 0.002], ["Ga", 0.9979, 0.9946, 0.0008], ["Ga", 0.1664, 0.3259, 0.9994], ["Ga", 0.3364, 0.6679, 0.0028], ["Ga", 0.3361, 0.1697, 0.0004], ["Ga", 0.5111, 0.502, 0.9979], ["Ga", 0.6708, 0.8319, 0.9992], ["Ga", 0.5042, 0.0019, 0.001], ["Ga", 0.6668, 0.3291, 0.0005], ["Ga", 0.8544, 0.6679, 0.9986], ["Ga", 0.8361, 0.1704, 0.0012], ["N", 0.1697, 0.6683, 0.0139], ["N", 0.3421, 0.0073, 0.0143], ["N", 0.1655, 0.1615, 0.0136], ["N", 0.3381, 0.4976, 0.011], ["N", 0.5036, 0.8332, 0.0145], ["N", 0.5033, 0.3363, 0.0144], ["N", 0.68, 0.6679, 0.0112], ["N", 0.8324, 0.0009, 0.0134], ["N", 0.6688, 0.1657, 0.0143], ["N", 0.8343, 0.4935, 0.0135], ["N", 0.0066, 0.8344, 0.0153], ["N", 0.006, 0.3377, 0.0139], ["Ga", 0.1659, 0.6662, 0.0552], ["Ga", 0.3348, 0.0015, 0.0552], ["Ga", 0.1664, 0.1656, 0.0548], ["Ga", 0.3341, 0.4987, 0.0541], ["Ga", 0.5012, 0.8341, 0.0553], ["Ga", 0.5006, 0.3339, 0.0549], ["Ga", 0.6689, 0.6667, 0.0537], ["Ga", 0.8329, 0.0001, 0.0547], ["Ga", 0.667, 0.1668, 0.0552], ["Ga", 0.8334, 0.499, 0.0546], ["Ga", 0.0001, 0.8331, 0.0555], ["Ga", 0.001, 0.3344, 0.0547], ["N", 0.0, 0.5, 0.0684], ["N", 0.1667, 0.8333, 0.0684], ["N", 0.0, 0.0, 0.0684], ["N", 0.1667, 0.3333, 0.0684], ["N", 0.3333, 0.6667, 0.0684], ["N", 0.3333, 0.1667, 0.0684], ["N", 0.5, 0.5, 0.0684], ["N", 0.6667, 0.8333, 0.0684], ["N", 0.5, 0.0, 0.0684], ["N", 0.6667, 0.3333, 0.0684], ["N", 0.8333, 0.6667, 0.0684], ["N", 0.8333, 0.1667, 0.0684], ["Ga", 0.0, 0.5, 0.1098], ["Ga", 0.1667, 0.8333, 0.1098], ["Ga", 0.0, 0.0, 0.1098], ["Ga", 0.1667, 0.3333, 0.1098], ["Ga", 0.3333, 0.6667, 0.1098], ["Ga", 0.3333, 0.1667, 0.1098], ["Ga", 0.5, 0.5, 0.1098], ["Ga", 0.6667, 0.8333, 0.1098], ["Ga", 0.5, 0.0, 0.1098], ["Ga", 0.6667, 0.3333, 0.1098], ["Ga", 0.8333, 0.6667, 0.1098], ["Ga", 0.8333, 0.1667, 0.1098], ["N", 0.1667, 0.6667, 0.1233], ["N", 0.3333, 1.0, 0.1233], ["N", 0.1667, 0.1667, 0.1233], ["N", 0.3333, 0.5, 0.1233], ["N", 0.5, 0.8333, 0.1233], ["N", 0.5, 0.3333, 0.1233], ["N", 0.6667, 0.6667, 0.1233], ["N", 0.8333, 1.0, 0.1233], ["N", 0.6667, 0.1667, 0.1233], ["N", 0.8333, 0.5, 0.1233], ["N", 0.0, 0.8333, 0.1233], ["N", 1.0, 0.3333, 0.1233], ["Ga", 0.1667, 0.6667, 0.1647], ["Ga", 0.3333, 1.0, 0.1647], ["Ga", 0.1667, 0.1667, 0.1647], ["Ga", 0.3333, 0.5, 0.1647], ["Ga", 0.5, 0.8333, 0.1647], ["Ga", 0.5, 0.3333, 0.1647], ["Ga", 0.6667, 0.6667, 0.1647], ["Ga", 0.8333, 1.0, 0.1647], ["Ga", 0.6667, 0.1667, 0.1647], ["Ga", 0.8333, 0.5, 0.1647], ["Ga", 0.0, 0.8333, 0.1647], ["Ga", 1.0, 0.3333, 0.1647], ["N", 0.0, 0.5, 0.1782], ["N", 0.1667, 0.8333, 0.1782], ["N", 0.0, 0.0, 0.1782], ["N", 0.1667, 0.3333, 0.1782], ["N", 0.3333, 0.6667, 0.1782], ["N", 0.3333, 0.1667, 0.1782], ["N", 0.5, 0.5, 0.1782], ["N", 0.6667, 0.8333, 0.1782], ["N", 0.5, 0.0, 0.1782], ["N", 0.6667, 0.3333, 0.1782], ["N", 0.8333, 0.6667, 0.1782], ["N", 0.8333, 0.1667, 0.1782], ["Ga", 0.0, 0.5, 0.2196], ["Ga", 0.1667, 0.8333, 0.2196], ["Ga", 0.0, 0.0, 0.2196], ["Ga", 0.1667, 0.3333, 0.2196], ["Ga", 0.3333, 0.6667, 0.2196], ["Ga", 0.3333, 0.1667, 0.2196], ["Ga", 0.5, 0.5, 0.2196], ["Ga", 0.6667, 0.8333, 0.2196], ["Ga", 0.5, 0.0, 0.2196], ["Ga", 0.6667, 0.3333, 0.2196], ["Ga", 0.8333, 0.6667, 0.2196], ["Ga", 0.8333, 0.1667, 0.2196], ["N", 0.1667, 0.6667, 0.2331], ["N", 0.3333, 1.0, 0.2331], ["N", 0.1667, 0.1667, 0.2331], ["N", 0.3333, 0.5, 0.2331], ["N", 0.5, 0.8333, 0.2331], ["N", 0.5, 0.3333, 0.2331], ["N", 0.6667, 0.6667, 0.2331], ["N", 0.8333, 1.0, 0.2331], ["N", 0.6667, 0.1667, 0.2331], ["N", 0.8333, 0.5, 0.2331], ["N", 0.0, 0.8333, 0.2331], ["N", 1.0, 0.3333, 0.2331], ["H", 0.3333, 1.0, 0.2547], ["H", 0.1667, 0.1667, 0.2547], ["H", 0.3333, 0.5, 0.2547], ["H", 0.5, 0.8333, 0.2547], ["H", 0.6667, 0.6667, 0.2547], ["H", 0.6667, 0.1667, 0.2547], ["H", 0.8333, 0.5, 0.2547], ["H", 0.0, 0.8333, 0.2547], ["H", 1.0, 0.3333, 0.2547], ["O", 0.4813, 0.017, 0.6318], ["O", 0.0908, 0.6175, 0.6712], ["O", 0.4072, 0.4713, 0.8765], ["O", 0.3575, 0.8294, 0.8041], ["O", 0.1218, 0.2717, 0.9609], ["O", 0.661, 0.871, 0.8131], ["Nd", 0.2944, 0.3116, 0.6646], ["O", 0.8084, 0.8571, 0.9149], ["O", 0.0969, 0.23, 0.7436], ["O", 0.1417, 0.671, 0.9264], ["Nd", 0.9105, 0.0093, 0.8748], ["O", 0.5342, 0.4857, 0.9584], ["Si", 0.7859, 0.4852, 0.8778], ["O", 0.0758, 0.855, 0.8581], ["O", 0.3309, 0.3275, 0.7666], ["Si", 0.5407, 0.8264, 0.724], ["Nd", 0.6608, 0.6838, 0.6601], ["O", 0.1639, 0.3289, 0.6343], ["Nd", 0.2605, 0.2786, 0.9106], ["Si", 0.8822, 0.28, 0.8898], ["Si", 0.5086, 0.3284, 0.9501], ["O", 0.4014, 0.8003, 0.7411], ["O", 0.785, 0.5616, 0.8019], ["O", 0.8151, 0.2488, 0.7407], ["O", 0.8187, 0.7413, 0.7472], ["O", 0.8317, 0.6965, 0.6338], ["O", 0.3013, 0.4328, 0.7134], ["O", 0.5765, 0.5189, 0.7646], ["O", 0.8153, 0.4982, 0.7354], ["Si", 0.6572, 0.6375, 0.7415], ["O", 0.9119, 0.0981, 0.824], ["O", 0.5145, 0.9845, 0.9617], ["O", 0.2359, 0.8638, 0.7015], ["O", 0.9313, 0.9205, 0.9659], ["O", 0.5935, 0.7426, 0.7452], ["O", 0.6796, 0.822, 0.8674], ["Si", 0.9522, 0.9205, 0.9325], ["O", 0.2266, 0.493, 0.7628], ["Nd", 0.0496, 0.3448, 0.8173], ["Si", 0.0755, 0.75, 0.9452], ["O", 0.016, 0.8199, 0.9238], ["O", 0.0332, 0.6238, 0.8216], ["O", 0.0813, 0.4762, 0.9614], ["Nd", 0.0757, 0.865, 0.6709], ["O", 0.0036, 0.4987, 0.6261], ["Si", 0.845, 0.0414, 0.643], ["O", 0.5108, 0.9277, 0.8507], ["O", 0.8516, 0.2126, 0.963], ["O", 0.1282, 0.0967, 0.6971], ["Si", 0.645, 0.4538, 0.82], ["Si", 0.4967, 0.8382, 0.95], ["O", 0.4478, 0.6753, 0.8386], ["Nd", 0.4082, 0.6772, 0.7853], ["Si", 0.2152, 0.5886, 0.9396], ["Si", 0.486, 0.3452, 0.7681], ["O", 0.9545, 0.5886, 0.8725], ["O", 0.4864, 0.2957, 0.9167], ["Nd", 0.5354, 0.0866, 0.9094], ["O", 0.9464, 0.4705, 0.7766], ["Nd", 0.8718, 0.3304, 0.6631], ["O", 0.6367, 0.9978, 0.7267], ["O", 0.8851, 0.7026, 0.6931], ["Si", 0.7907, 0.0917, 0.7413], ["Si", 0.4917, 0.1588, 0.6438], ["O", 0.1774, 0.1235, 0.8659], ["Si", 0.8177, 0.9833, 0.801], ["Si", 0.9415, 0.6009, 0.7934], ["Si", 0.0032, 0.3059, 0.9499], ["Si", 0.3568, 0.8805, 0.8357], ["Si", 0.9526, 0.8443, 0.7654], ["O", 0.7051, 0.4135, 0.8474], ["O", 0.6307, 0.3027, 0.9622], ["O", 0.4967, 0.2447, 0.7458], ["O", 0.3544, 0.1707, 0.6318], ["O", 0.642, 0.5639, 0.7109], ["O", 0.353, 0.2152, 0.9626], ["O", 0.4892, 0.4996, 0.6359], ["O", 0.2364, 0.7499, 0.8551], ["O", 0.6412, 0.2906, 0.6321], ["O", 0.7045, 0.8896, 0.633], ["Nd", 0.4222, 0.0475, 0.7193], ["O", 0.016, 0.7484, 0.7766], ["O", 0.8481, 0.0998, 0.674], ["O", 0.9774, 0.3237, 0.8614], ["O", 0.7828, 0.3509, 0.8942], ["O", 0.9525, 0.641, 0.9674], ["O", 0.4726, 0.1607, 0.6776], ["O", 0.4969, 0.8455, 0.9165], ["O", 0.0654, 0.9717, 0.7463], ["O", 0.1439, 0.7873, 0.6291], ["O", 0.0462, 0.0719, 0.9176], ["O", 0.2767, 0.4334, 0.8245], ["Si", 0.0728, 0.7063, 0.853], ["O", 0.8808, 0.0313, 0.7263], ["Si", 0.2274, 0.0093, 0.8646], ["O", 0.3398, 0.7022, 0.9622], ["Si", 0.2456, 0.3768, 0.745], ["O", 0.7876, 0.0589, 0.7748], ["O", 0.7538, 0.4267, 0.6825], ["O", 0.5094, 0.7608, 0.6935], ["O", 0.7723, 0.1147, 0.8907], ["O", 0.9769, 0.0176, 0.6336], ["Si", 0.7853, 0.546, 0.7043], ["Nd", 0.5924, 0.6578, 0.9104], ["Nd", 0.2393, 0.6392, 0.7063], ["O", 0.9958, 0.3183, 0.9158], ["O", 0.5422, 0.326, 0.7991], ["O", 0.2861, 0.6516, 0.6317], ["O", 0.6082, 0.7961, 0.9618], ["O", 0.3203, 0.0196, 0.892], ["O", 0.1993, 0.8684, 0.9641], ["Si", 0.9038, 0.4202, 0.7425], ["O", 0.3249, 0.0089, 0.8378], ["O", 0.2835, 0.5144, 0.9231], ["Si", 0.0488, 0.0857, 0.7261], ["O", 0.0234, 0.463, 0.7199], ["Si", 0.4152, 0.5119, 0.8443], ["Si", 0.5813, 0.8304, 0.8445], ["Si", 0.1382, 0.6409, 0.6387], ["O", 0.8985, 0.9014, 0.7913], ["O", 0.8405, 0.1681, 0.6255], ["O", 0.5554, 0.527, 0.8287], ["O", 0.7186, 0.5619, 0.8937]]}, "structure_after_r2scan": {"lattice_angstrom": [[9.567, 5.524, 0.0], [-9.567, 5.524, 0.0], [0.0, 0.0, 47.312]], "sites_fractional": [["Ga", 0.9965, 0.5, 0.5887], ["Ga", 0.1647, 0.8295, 0.593], ["Ga", 0.9982, 0.002, 0.5942], ["Ga", 0.1607, 0.3351, 0.5968], ["Ga", 0.3338, 0.6671, 0.5907], ["Ga", 0.3291, 0.1663, 0.5914], ["Ga", 0.4926, 0.4965, 0.5956], ["Ga", 0.6708, 0.8427, 0.5937], ["Ga", 0.4979, 0.0025, 0.5944], ["Ga", 0.6612, 0.3325, 0.5929], ["Ga", 0.8292, 0.6691, 0.5977], ["Ga", 0.8317, 0.1698, 0.5889], ["N", 0.1662, 0.6684, 0.5775], ["N", 0.329, 0.9976, 0.5796], ["N", 0.163, 0.1692, 0.5806], ["N", 0.3288, 0.4966, 0.5801], ["N", 0.5025, 0.8385, 0.5804], ["N", 0.4957, 0.3351, 0.5792], ["N", 0.6612, 0.6681, 0.5819], ["N", 0.8344, 0.0014, 0.5783], ["N", 0.6625, 0.167, 0.5786], ["N", 0.8274, 0.5027, 0.5805], ["N", 0.9981, 0.8336, 0.5815], ["N", 0.0009, 0.335, 0.5781], ["Ga", 0.1671, 0.6678, 0.5371], ["Ga", 0.3328, 0.9993, 0.5383], ["Ga", 0.1656, 0.1675, 0.5389], ["Ga", 0.3326, 0.4981, 0.5389], ["Ga", 0.5013, 0.835, 0.5386], ["Ga", 0.4996, 0.3344, 0.5383], ["Ga", 0.6656, 0.6664, 0.5397], ["Ga", 0.8336, 0.9993, 0.5377], ["Ga", 0.6653, 0.1666, 0.5378], ["Ga", 0.8314, 0.5009, 0.5387], ["Ga", 0.9993, 0.833, 0.5393], ["Ga", 0.0017, 0.3336, 0.5375], ["N", 0.0, 0.5, 0.5246], ["N", 0.1667, 0.8333, 0.5246], ["N", 0.0, 0.0, 0.5246], ["N", 0.1667, 0.3333, 0.5246], ["N", 0.3333, 0.6667, 0.5246], ["N", 0.3333, 0.1667, 0.5246], ["N", 0.5, 0.5, 0.5246], ["N", 0.6667, 0.8333, 0.5246], ["N", 0.5, 0.0, 0.5246], ["N", 0.6667, 0.3333, 0.5246], ["N", 0.8333, 0.6667, 0.5246], ["N", 0.8333, 0.1667, 0.5246], ["Ga", 0.0, 0.5, 0.4832], ["Ga", 0.1667, 0.8333, 0.4832], ["Ga", 0.0, 0.0, 0.4832], ["Ga", 0.1667, 0.3333, 0.4832], ["Ga", 0.3333, 0.6667, 0.4832], ["Ga", 0.3333, 0.1667, 0.4832], ["Ga", 0.5, 0.5, 0.4832], ["Ga", 0.6667, 0.8333, 0.4832], ["Ga", 0.5, 0.0, 0.4832], ["Ga", 0.6667, 0.3333, 0.4832], ["Ga", 0.8333, 0.6667, 0.4832], ["Ga", 0.8333, 0.1667, 0.4832], ["N", 0.1667, 0.6667, 0.4697], ["N", 0.3333, 1.0, 0.4697], ["N", 0.1667, 0.1667, 0.4697], ["N", 0.3333, 0.5, 0.4697], ["N", 0.5, 0.8333, 0.4697], ["N", 0.5, 0.3333, 0.4697], ["N", 0.6667, 0.6667, 0.4697], ["N", 0.8333, 1.0, 0.4697], ["N", 0.6667, 0.1667, 0.4697], ["N", 0.8333, 0.5, 0.4697], ["N", 0.0, 0.8333, 0.4697], ["N", 1.0, 0.3333, 0.4697], ["Ga", 0.1667, 0.6667, 0.4283], ["Ga", 0.3333, 1.0, 0.4283], ["Ga", 0.1667, 0.1667, 0.4283], ["Ga", 0.3333, 0.5, 0.4283], ["Ga", 0.5, 0.8333, 0.4283], ["Ga", 0.5, 0.3333, 0.4283], ["Ga", 0.6667, 0.6667, 0.4283], ["Ga", 0.8333, 1.0, 0.4283], ["Ga", 0.6667, 0.1667, 0.4283], ["Ga", 0.8333, 0.5, 0.4283], ["Ga", 0.0, 0.8333, 0.4283], ["Ga", 1.0, 0.3333, 0.4283], ["N", 0.0, 0.5, 0.4148], ["N", 0.1667, 0.8333, 0.4148], ["N", 0.0, 0.0, 0.4148], ["N", 0.1667, 0.3333, 0.4148], ["N", 0.3333, 0.6667, 0.4148], ["N", 0.3333, 0.1667, 0.4148], ["N", 0.5, 0.5, 0.4148], ["N", 0.6667, 0.8333, 0.4148], ["N", 0.5, 0.0, 0.4148], ["N", 0.6667, 0.3333, 0.4148], ["N", 0.8333, 0.6667, 0.4148], ["N", 0.8333, 0.1667, 0.4148], ["Ga", 0.0, 0.5, 0.3735], ["Ga", 0.1667, 0.8333, 0.3735], ["Ga", 0.0, 0.0, 0.3735], ["Ga", 0.1667, 0.3333, 0.3735], ["Ga", 0.3333, 0.6667, 0.3735], ["Ga", 0.3333, 0.1667, 0.3735], ["Ga", 0.5, 0.5, 0.3735], ["Ga", 0.6667, 0.8333, 0.3735], ["Ga", 0.5, 0.0, 0.3735], ["Ga", 0.6667, 0.3333, 0.3735], ["Ga", 0.8333, 0.6667, 0.3735], ["Ga", 0.8333, 0.1667, 0.3735], ["N", 0.1667, 0.6667, 0.3599], ["N", 0.3333, 1.0, 0.3599], ["N", 0.1667, 0.1667, 0.3599], ["N", 0.3333, 0.5, 0.3599], ["N", 0.5, 0.8333, 0.3599], ["N", 0.5, 0.3333, 0.3599], ["N", 0.6667, 0.6667, 0.3599], ["N", 0.8333, 1.0, 0.3599], ["N", 0.6667, 0.1667, 0.3599], ["N", 0.8333, 0.5, 0.3599], ["N", 0.0, 0.8333, 0.3599], ["N", 1.0, 0.3333, 0.3599], ["H", 0.3333, 1.0, 0.3384], ["H", 0.1667, 0.1667, 0.3384], ["H", 0.3333, 0.5, 0.3384], ["H", 0.5, 0.8333, 0.3384], ["H", 0.6667, 0.6667, 0.3384], ["H", 0.6667, 0.1667, 0.3384], ["H", 0.8333, 0.5, 0.3384], ["H", 0.0, 0.8333, 0.3384], ["H", 1.0, 0.3333, 0.3384], ["Ga", 0.0046, 0.5052, 0.9988], ["Ga", 0.1749, 0.8406, 0.0016], ["Ga", 0.9965, 0.9932, 0.0004], ["Ga", 0.1655, 0.3247, 0.9987], ["Ga", 0.335, 0.6668, 0.0026], ["Ga", 0.3349, 0.1691, 0.0004], ["Ga", 0.5093, 0.5006, 0.9971], ["Ga", 0.6697, 0.8307, 0.9986], ["Ga", 0.5038, 0.002, 0.0006], ["Ga", 0.6659, 0.329, 0.0002], ["Ga", 0.8538, 0.667, 0.9983], ["Ga", 0.8357, 0.1698, 0.0012], ["N", 0.169, 0.6678, 0.0138], ["N", 0.3416, 0.0066, 0.0141], ["N", 0.164, 0.1607, 0.0134], ["N", 0.3372, 0.4968, 0.0107], ["N", 0.5029, 0.8327, 0.014], ["N", 0.5026, 0.3363, 0.0142], ["N", 0.6784, 0.6666, 0.0106], ["N", 0.8313, 0.9995, 0.0131], ["N", 0.6682, 0.1655, 0.0141], ["N", 0.834, 0.4932, 0.0134], ["N", 0.0058, 0.8336, 0.015], ["N", 0.0061, 0.3375, 0.0137], ["Ga", 0.1658, 0.6663, 0.0551], ["Ga", 0.3348, 0.0014, 0.0551], ["Ga", 0.166, 0.1656, 0.0547], ["Ga", 0.334, 0.4983, 0.054], ["Ga", 0.5011, 0.8342, 0.0551], ["Ga", 0.5006, 0.3341, 0.0548], ["Ga", 0.6687, 0.6664, 0.0535], ["Ga", 0.8327, 0.9998, 0.0546], ["Ga", 0.6668, 0.1668, 0.0551], ["Ga", 0.8333, 0.4989, 0.0546], ["Ga", 0.0001, 0.833, 0.0553], ["Ga", 0.0011, 0.3344, 0.0546], ["N", 0.0, 0.5, 0.0684], ["N", 0.1667, 0.8333, 0.0684], ["N", 0.0, 0.0, 0.0684], ["N", 0.1667, 0.3333, 0.0684], ["N", 0.3333, 0.6667, 0.0684], ["N", 0.3333, 0.1667, 0.0684], ["N", 0.5, 0.5, 0.0684], ["N", 0.6667, 0.8333, 0.0684], ["N", 0.5, 0.0, 0.0684], ["N", 0.6667, 0.3333, 0.0684], ["N", 0.8333, 0.6667, 0.0684], ["N", 0.8333, 0.1667, 0.0684], ["Ga", 0.0, 0.5, 0.1098], ["Ga", 0.1667, 0.8333, 0.1098], ["Ga", 0.0, 0.0, 0.1098], ["Ga", 0.1667, 0.3333, 0.1098], ["Ga", 0.3333, 0.6667, 0.1098], ["Ga", 0.3333, 0.1667, 0.1098], ["Ga", 0.5, 0.5, 0.1098], ["Ga", 0.6667, 0.8333, 0.1098], ["Ga", 0.5, 0.0, 0.1098], ["Ga", 0.6667, 0.3333, 0.1098], ["Ga", 0.8333, 0.6667, 0.1098], ["Ga", 0.8333, 0.1667, 0.1098], ["N", 0.1667, 0.6667, 0.1233], ["N", 0.3333, 1.0, 0.1233], ["N", 0.1667, 0.1667, 0.1233], ["N", 0.3333, 0.5, 0.1233], ["N", 0.5, 0.8333, 0.1233], ["N", 0.5, 0.3333, 0.1233], ["N", 0.6667, 0.6667, 0.1233], ["N", 0.8333, 1.0, 0.1233], ["N", 0.6667, 0.1667, 0.1233], ["N", 0.8333, 0.5, 0.1233], ["N", 0.0, 0.8333, 0.1233], ["N", 1.0, 0.3333, 0.1233], ["Ga", 0.1667, 0.6667, 0.1647], ["Ga", 0.3333, 1.0, 0.1647], ["Ga", 0.1667, 0.1667, 0.1647], ["Ga", 0.3333, 0.5, 0.1647], ["Ga", 0.5, 0.8333, 0.1647], ["Ga", 0.5, 0.3333, 0.1647], ["Ga", 0.6667, 0.6667, 0.1647], ["Ga", 0.8333, 1.0, 0.1647], ["Ga", 0.6667, 0.1667, 0.1647], ["Ga", 0.8333, 0.5, 0.1647], ["Ga", 0.0, 0.8333, 0.1647], ["Ga", 1.0, 0.3333, 0.1647], ["N", 0.0, 0.5, 0.1782], ["N", 0.1667, 0.8333, 0.1782], ["N", 0.0, 0.0, 0.1782], ["N", 0.1667, 0.3333, 0.1782], ["N", 0.3333, 0.6667, 0.1782], ["N", 0.3333, 0.1667, 0.1782], ["N", 0.5, 0.5, 0.1782], ["N", 0.6667, 0.8333, 0.1782], ["N", 0.5, 0.0, 0.1782], ["N", 0.6667, 0.3333, 0.1782], ["N", 0.8333, 0.6667, 0.1782], ["N", 0.8333, 0.1667, 0.1782], ["Ga", 0.0, 0.5, 0.2196], ["Ga", 0.1667, 0.8333, 0.2196], ["Ga", 0.0, 0.0, 0.2196], ["Ga", 0.1667, 0.3333, 0.2196], ["Ga", 0.3333, 0.6667, 0.2196], ["Ga", 0.3333, 0.1667, 0.2196], ["Ga", 0.5, 0.5, 0.2196], ["Ga", 0.6667, 0.8333, 0.2196], ["Ga", 0.5, 0.0, 0.2196], ["Ga", 0.6667, 0.3333, 0.2196], ["Ga", 0.8333, 0.6667, 0.2196], ["Ga", 0.8333, 0.1667, 0.2196], ["N", 0.1667, 0.6667, 0.2331], ["N", 0.3333, 1.0, 0.2331], ["N", 0.1667, 0.1667, 0.2331], ["N", 0.3333, 0.5, 0.2331], ["N", 0.5, 0.8333, 0.2331], ["N", 0.5, 0.3333, 0.2331], ["N", 0.6667, 0.6667, 0.2331], ["N", 0.8333, 1.0, 0.2331], ["N", 0.6667, 0.1667, 0.2331], ["N", 0.8333, 0.5, 0.2331], ["N", 0.0, 0.8333, 0.2331], ["N", 1.0, 0.3333, 0.2331], ["H", 0.3333, 1.0, 0.2547], ["H", 0.1667, 0.1667, 0.2547], ["H", 0.3333, 0.5, 0.2547], ["H", 0.5, 0.8333, 0.2547], ["H", 0.6667, 0.6667, 0.2547], ["H", 0.6667, 0.1667, 0.2547], ["H", 0.8333, 0.5, 0.2547], ["H", 0.0, 0.8333, 0.2547], ["H", 1.0, 0.3333, 0.2547], ["O", 0.4857, 0.0267, 0.6327], ["O", 0.1462, 0.5856, 0.6718], ["O", 0.3952, 0.4538, 0.8752], ["O", 0.3369, 0.7978, 0.805], ["O", 0.1212, 0.2704, 0.9601], ["O", 0.6517, 0.858, 0.8139], ["Nd", 0.2973, 0.3037, 0.6642], ["O", 0.803, 0.8507, 0.9147], ["O", 0.1201, 0.2406, 0.7421], ["O", 0.1402, 0.6688, 0.9259], ["Nd", 0.8965, 0.0061, 0.8759], ["O", 0.527, 0.4812, 0.9571], ["Si", 0.7682, 0.4769, 0.8791], ["O", 0.0618, 0.8422, 0.859], ["O", 0.3571, 0.3308, 0.7632], ["Si", 0.552, 0.8192, 0.7241], ["Nd", 0.6347, 0.6751, 0.6588], ["O", 0.1515, 0.3293, 0.636], ["Nd", 0.2589, 0.2676, 0.9088], ["Si", 0.8675, 0.2738, 0.8908], ["Si", 0.5039, 0.3235, 0.9496], ["O", 0.4311, 0.8101, 0.7449], ["O", 0.783, 0.5647, 0.8033], ["O", 0.825, 0.2412, 0.7427], ["O", 0.8454, 0.7466, 0.744], ["O", 0.8128, 0.6866, 0.6355], ["O", 0.3276, 0.4125, 0.7084], ["O", 0.6076, 0.5083, 0.7577], ["O", 0.8184, 0.4831, 0.7338], ["Si", 0.6871, 0.6356, 0.7365], ["O", 0.9012, 0.0888, 0.8241], ["O", 0.5118, 0.9837, 0.961], ["O", 0.2623, 0.8762, 0.702], ["O", 0.93, 0.9196, 0.9655], ["O", 0.6115, 0.7306, 0.7413], ["O", 0.6693, 0.817, 0.8684], ["Si", 0.9483, 0.9179, 0.932], ["O", 0.2745, 0.5142, 0.7548], ["Nd", 0.0305, 0.3367, 0.819], ["Si", 0.0735, 0.7477, 0.9448], ["O", 0.0162, 0.8206, 0.9235], ["O", 0.0194, 0.605, 0.8243], ["O", 0.0816, 0.4748, 0.961], ["Nd", 0.1001, 0.8804, 0.673], ["O", 0.0234, 0.5089, 0.627], ["Si", 0.8512, 0.0391, 0.6438], ["O", 0.4957, 0.9144, 0.8503], ["O", 0.8512, 0.2102, 0.9631], ["O", 0.1344, 0.0868, 0.6983], ["Si", 0.6389, 0.4499, 0.8193], ["Si", 0.4931, 0.8366, 0.9496], ["O", 0.439, 0.6632, 0.8393], ["Nd", 0.4246, 0.6777, 0.7853], ["Si", 0.2143, 0.5863, 0.9389], ["Si", 0.5078, 0.3398, 0.7648], ["O", 0.9377, 0.5789, 0.8749], ["O", 0.477, 0.2817, 0.9165], ["Nd", 0.5248, 0.0771, 0.909], ["O", 0.9432, 0.4642, 0.7783], ["Nd", 0.9488, 0.3423, 0.6647], ["O", 0.6543, 0.9925, 0.7233], ["O", 0.9555, 0.6871, 0.6945], ["Si", 0.7979, 0.0837, 0.7417], ["Si", 0.4869, 0.1674, 0.6429], ["O", 0.1656, 0.1119, 0.8661], ["Si", 0.8088, 0.9703, 0.8013], ["Si", 0.9379, 0.5955, 0.7953], ["Si", 0.0017, 0.3045, 0.9495], ["Si", 0.3386, 0.8595, 0.8356], ["Si", 0.9612, 0.8441, 0.7666], ["O", 0.69, 0.4115, 0.8483], ["O", 0.6295, 0.304, 0.9619], ["O", 0.5132, 0.2283, 0.7447], ["O", 0.3389, 0.1605, 0.631], ["O", 0.6904, 0.5814, 0.704], ["O", 0.3498, 0.2104, 0.9626], ["O", 0.4757, 0.4894, 0.6353], ["O", 0.2224, 0.7364, 0.8571], ["O", 0.6239, 0.3034, 0.6307], ["O", 0.7062, 0.8895, 0.6341], ["Nd", 0.4678, 0.0615, 0.714], ["O", 0.0192, 0.7451, 0.7792], ["O", 0.871, 0.0993, 0.6752], ["O", 0.9588, 0.3154, 0.8621], ["O", 0.7628, 0.3389, 0.8947], ["O", 0.9503, 0.6393, 0.9668], ["O", 0.4626, 0.1784, 0.6763], ["O", 0.4905, 0.8417, 0.9161], ["O", 0.082, 0.9806, 0.7507], ["O", 0.1553, 0.7842, 0.633], ["O", 0.0374, 0.0702, 0.9167], ["O", 0.2587, 0.4247, 0.8237], ["Si", 0.0587, 0.6928, 0.8551], ["O", 0.8983, 0.0316, 0.729], ["Si", 0.2147, 0.9961, 0.8641], ["O", 0.3378, 0.7002, 0.9618], ["Si", 0.276, 0.3801, 0.7408], ["O", 0.7711, 0.0369, 0.7747], ["O", 0.7981, 0.4111, 0.6811], ["O", 0.4963, 0.7524, 0.694], ["O", 0.7603, 0.1076, 0.8919], ["O", 0.9803, 0.0131, 0.6335], ["Si", 0.8225, 0.5376, 0.7006], ["Nd", 0.583, 0.6562, 0.9105], ["Nd", 0.2413, 0.6601, 0.7137], ["O", 0.9863, 0.3178, 0.9158], ["O", 0.5558, 0.3237, 0.7969], ["O", 0.3153, 0.6679, 0.6288], ["O", 0.6052, 0.7942, 0.9611], ["O", 0.3137, 0.0124, 0.8908], ["O", 0.1976, 0.8652, 0.9637], ["Si", 0.9086, 0.4122, 0.7437], ["O", 0.3045, 0.9874, 0.8365], ["O", 0.2841, 0.5127, 0.9224], ["Si", 0.0661, 0.0874, 0.7283], ["O", 0.0388, 0.4612, 0.7237], ["Si", 0.3992, 0.4973, 0.8431], ["Si", 0.5692, 0.8194, 0.845], ["Si", 0.1673, 0.642, 0.6399], ["O", 0.8864, 0.8859, 0.7914], ["O", 0.8456, 0.1681, 0.6272], ["O", 0.5347, 0.5112, 0.8251], ["O", 0.7004, 0.5516, 0.8956]]}, "definitions": "The barrier for holes is the channel's valence edge less the insulator's, and that for electrons is the insulator's conduction edge less the channel's. By our own rule, the glass's valence edge passes over one filled level for every 20 anions, which in oxides usually puts it 0.2 to 0.7 eV under the highest, and with nitrogen can put it further. Its conduction edge passes over up to as many empty levels that are spread over fewer than ten atoms.", "run_times": ["r²SCAN and HSE06 on the channel's crystal in our DFT code (4 atoms): 11 s on 16 vCPUs (Intel Xeon).", "melt, quench and vibrations of the glass with PET-MAD, 6 runs (114 atoms): 889 to 2,690 s each on 4 vCPUs (AMD EPYC, Intel Xeon).", "r²SCAN relaxation of the glass in our DFT code, 6 runs (114 atoms): 213 to 522 s each on 16 vCPUs (AMD EPYC, Intel Xeon).", "levels of the glass in our DFT code, once with HSE06 and twice with dielectric-dependent PBE0, 6 runs (114 atoms): 243 to 444 s each on 16 vCPUs (AMD EPYC, Intel Xeon).", "melt and quench of the insulator on the channel with PET-MAD, 10 runs (291 atoms): 892 to 2,633 s each on 16 vCPUs (AMD EPYC, Intel Xeon).", "r²SCAN relaxation of the stack in our DFT code, 10 runs (381 atoms): 456 to 817 s each on 16 vCPUs (AMD EPYC)."]}